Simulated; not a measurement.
{"formula": "Fe3Si", "space_group": "Fm-3m", "property": "pair of antisites", "of": {"defect": "Fe and Si on each other's sites", "charge": 0}, "method": {"name": "r²SCAN supercell, relaxed in a fixed cell", "program": "dft", "known_error": "It wasn't checked against measurement; in seven tests a larger cell changed it by up to 0.34 eV, and may change it by more where the two atoms aren't neighbours or leave their sites."}, "notes": ["Two nearby atoms of unlike elements, from among Fe and Si, were exchanged in a ferromagnetic supercell of 64 atoms that repeats every 9.7 Å, and all atoms were relaxed in the fixed cell.", "An element's sites are numbered in the order in which the structure lists them.", "The remaining notes are on the crystal's structure and ground state.", "r²SCAN can give a metal moments that are too large, or that the real one lacks, and can choose the wrong order."], "structure": {"cell": {"a": 5.621}, "sites": [["Fe", "4a", 0, 0, 0], ["Fe", "8c", 0.25, 0.25, 0.25], ["Si", "4b", 0.5, 0.5, 0.5]], "relaxed_in": "r²SCAN", "starting_structure": "a measured one from the Crystallography Open Database"}, "values": {"energy_to_exchange_two_nearby_atoms_eV": 0.88}, "ground_state": {"method": "r²SCAN", "program": "dft", "energy_above_hull_meV_per_atom": 0, "magnetic_order": "ferromagnetic"}, "notes_on_the_results": {"notes": ["The cheapest pair is Fe1–Si (2.81 Å), whose exchange takes 0.88 eV.", "The mean distance to the atoms that were nearest to each site goes from 2.43 to 2.38 Å with Si on Fe1's site and from 2.43 to 2.45 Å with Fe on Si's site.", "The exchanged atoms' moments: Fe +2.8 μB, against +2.7 on its own site. Each is counted in a sphere whose size follows the atom's shortest bond, so part of a change can come from that. It changes the crystal's net moment by +1.02 μB.", "A learned potential (PET-OMat) gave DFT its first guesses, and found no other low minimum by pushing the atoms around this pair, leaving aside any in which it goes back. Also relaxed: Fe2–Si (2.43 Å), 0.01 eV higher."]}, "run_times": {"this_property": ["The learned potential PET-OMat, relaxations of a supercell with an antisite pair (64 atoms, 2 defect positions): 20 s on 16 vCPUs (Intel Xeon).", "r²SCAN relaxation in a fixed cell, 3 runs (64 atoms, 3×3×3 k-mesh, spin-polarised): from 7.8 min (5 steps) to 29 min (9 steps) on 16 vCPUs, summing to 45 min.", "r²SCAN single point, 4 runs (64 atoms, spin-polarised): from 3.1 min (3×3×3 k-mesh) to 28 min (6×6×6 k-mesh) on 16 vCPUs, summing to 54 min.", "r²SCAN single point, 2 runs (4 atoms, spin-polarised): 3 s (432 k-points) and 10 s (3,456 k-points) on 4 vCPUs (AMD EPYC).", "Together these used 26 vCPU-hours.", "Its runs, timed or not, include those on the perfect crystal."]}}